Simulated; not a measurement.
{"formula": "CuAlSeS", "space_group": "I2_12_12_1", "property": "relaxed structure and formation energy", "method": {"name": "r²SCAN", "program": "dft", "known_error": "On compounds other than oxides and halides in our tests, it missed measured formation enthalpies by 0.06 eV per atom and volumes by 1.6% on average. Its competing phases and elements may have used any of our builds. Put on one zero, their energies agreed within 0.13 meV per atom in nine of ten, but about one magnetic run in fifty ended in another state."}, "notes": ["A learned potential took the relaxation's first steps, and DFT finished it. No distortion of lower symmetry was looked for, except any that an order of spins or orbitals brings, so the crystal may be unstable against one.", "The hull is built from a list of measured and predicted phases of these elements, in the same method. Most of those were relaxed by a learned potential and then loosely by DFT, which in a few left the potential's cell as it was.", "In our tests the cohesive energies of 22 transition metals missed by 0.4 eV per atom on average, and a compound carries its elements' errors in proportion.", "The formation energy is relative to fcc Cu, fcc Al, trigonal Se and orthorhombic S₈.", "Our list of phases has no other structure of this formula, so none was compared.", "The relaxed crystal is itself among the listed phases, one from the Materials Project.", "r²SCAN puts Cu's and Ag's filled d levels too high, so such a compound's gap is typically 0.6 to 1.1 eV too narrow, and can close."], "structure": {"cell": {"a": 5.447, "b": 5.436, "c": 10.765}, "sites": [["Cu", "4c", 0, 0.25, 0.1395], ["Al", "4c", 0, 0.25, 0.6297], ["Se", "4b", 0.25, 0.4978, 0], ["S", "4a", 0.2614, 0, 0.25]], "relaxed_in": "r²SCAN", "before_relaxation": {"source": "a calculated one from the Materials Project", "space_group": "I2_12_12_1", "cell": {"a": 5.474, "b": 5.488, "c": 10.869}, "sites": [["Cu", "4c", 0, 0.25, 0.1372], ["Al", "4c", 0, 0.25, 0.6309], ["Se", "4b", 0.25, 0.499, 0], ["S", "4a", 0.2602, 0, 0.25]]}}, "values": {"formation_energy_eV_per_atom": -0.853, "energy_above_hull_meV_per_atom": 9, "cohesive_energy_eV_per_atom": 4.1, "band_gap_eV": 1.82, "gap_is_direct": true, "least_direct_gap_eV": 1.82, "density_g_per_cm3": 4.2, "volume_Å3_per_atom": 19.92, "magnetic_order": "none", "dimensions_of_bonding": 3, "is_polar": false, "nearest_neighbours_Å": {"Al–S": 2.28, "Cu–S": 2.3, "Al–Se": 2.38}, "neighbours": {"Cu": "2 S at 2.30 Å and 2 Se at 2.43 Å [CuS₂Se₂ tetrahedron, angles 104 to 118°]", "Al": "2 S at 2.28 Å and 2 Se at 2.38 Å [AlS₂Se₂ tetrahedron]", "Se": "2 Al at 2.38 Å and 2 Cu at 2.43 Å", "S": "2 Al at 2.28 Å and 2 Cu at 2.30 Å"}, "shortest_distances_of_other_pairs_Å": {"Cu–Cu": 3.61, "Cu–Al": 3.69, "Al–Al": 3.75}, "lowest_mixture_of_other_formulas": [{"formula": "CuAlS2", "space_group": "I-42d", "share_of_atoms": 0.5, "formation_energy_eV_per_atom": -0.971, "structure_is_from": "the Materials Project"}, {"formula": "CuAlSe2", "space_group": "I-42d", "share_of_atoms": 0.5, "formation_energy_eV_per_atom": -0.753, "structure_is_from": "the Materials Project"}], "energy_above_that_mixture_meV_per_atom": 9}, "notes_on_the_results": {"notes": ["Through its 2 Se and 2 S, Cu shares corners with 4 Cu (Cu–S/Se–Cu 104 to 113°) and 8 Al. Through its 2 Se and 2 S, Al shares corners with 8 Cu and 4 Al (Al–S/Se–Al 110 to 111°).", "No moments survive from a start with parallel spins.", "The band gap is direct, at Γ."]}, "run_times": {"relaxation_and_ground_state": ["r²SCAN single point, 2 runs (8 atoms): 15 s (72 k-points, spin-polarised) and 18 s (245 k-points) on 4 vCPUs (AMD EPYC).", "r²SCAN relaxation (8 atoms, 72 k-points, 6 steps): 16 s on 4 vCPUs (AMD EPYC).", "r²SCAN single point with band energies, 2 runs (8 atoms, 72 k-points): 9 s (bands at 4 k-points) and 19 s (bands at 80 k-points) on 4 vCPUs (AMD EPYC).", "Together these used 5.1 vCPU-minutes."]}}